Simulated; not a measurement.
{"formula": "Rb3Pb2PaS6", "space_group": "C2/m", "property": "Bader charges", "method": {"name": "r²SCAN+rVV10, with Bader's analysis of the density", "program": "our DFT code", "known_error": "In our tests on over 100 crystals, our DFT code's and VASP's mean charges of an element differed by 0.01 e in the median, and by about 0.3 e at most, in perchlorates, where our DFT code's match a calculation with all the electrons."}, "notes": ["A Bader charge is not an oxidation state: in a salt it's usually smaller, and in an alloy it also counts how the atoms share the space.", "Our own script averages the atoms' charges, and gives any maximum of the density on a bond between two like atoms of a non-metal or metalloid to those atoms.", "The values leave out spin–orbit coupling.", "The remaining notes are on the crystal's structure and ground state.", "Few compounds of Pa have been made, so a missing competing phase is likelier than usual.", "Without spin–orbit coupling, the gap in r²SCAN+rVV10 of a compound of Pb, Bi or Po can be far wider than the real one, as it is in PbTe and Bi₂Te₃.", "With spin–orbit coupling a gap in r²SCAN+rVV10 is usually too narrow, so it needn't be nearer the real one than the gap without."], "structure": {"cell": {"a": 7.348, "b": 12.677, "c": 7.87, "beta": 107.94}, "sites": [["Rb", "2a", 0, 0, 0], ["Rb", "4g", 0, 0.3226, 0], ["Pb", "4h", 0, 0.1653, 0.5], ["Pa", "2d", 0, 0.5, 0.5], ["S", "4i", 0.2673, 0, 0.703], ["S", "8j", 0.2171, 0.3487, 0.6987]], "relaxed_in": "r²SCAN+rVV10", "starting_structure": "a calculated one from the Alexandria database"}, "values": {"mean_charges_e": {"Rb": 0.8, "Pb": 1.07, "Pa": 2.34, "S": -1.15}, "mean_basin_volumes_Å3": {"Rb": 28.0, "Pb": 25.3, "Pa": 19.0, "S": 32.5}}, "ground_state": {"method": "r²SCAN+rVV10", "program": "our DFT code", "energy_above_hull_meV_per_atom": 0, "magnetic_order": "none"}, "run_times": {"this_property": ["Our DFT code, r²SCAN+rVV10 single point with Bader charges (12 atoms, 5×5×5 k-mesh): 23 s on 16 vCPUs (Intel Xeon)."]}}